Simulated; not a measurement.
{"formula": "YHfRu2", "space_group": "P4/mmm", "property": "optical response and colour of a metal", "method": {"name": "r²SCAN", "program": "dft", "known_error": "In our tests on 21 metals, its reflectance near 633 nm missed the measured one by 4 percentage points in the median, but by 19 to 28 in copper, TiN and AuAl₂, and in an earlier test by 38 in VN."}, "notes": ["The spectrum is that of independent particles, without local fields or spin–orbit coupling. The free electrons' damping isn't calculated, but taken as 0.1 eV. The transitions between bands are smeared by 0.1 eV, and their lifetimes, which would smooth peaks and dips, are left out.", "A reflectance is a flat surface's at normal incidence, and the colour is that of its mirror reflection in daylight. They and ε are means over polarisations. The film is free-standing and has that mean ε, and the sunlight is AM1.5G. The sphere is far smaller than the wavelength, and a value for a range is a mean over photon energy. The dip is the lowest clear local minimum from 390 to 750 nm, and its place is only rough.", "The lowest plasmon is taken as the first energy at which ε₁ rises through zero with an ε₂ under 2, or under 5 if that zero is sharp. The strongest peak of energy loss can lie far higher. Over 8 eV ε₁ often grazes zero, so the plasmon can be many eV wide, and another zero could have counted. Its energy hasn't been tested against measurement."], "caution": "The crystal's structure or ground state is in some doubt; see the notes after the results.", "structure": {"cell": {"a": 4.68, "c": 3.29}, "sites": [["Y", "1a", 0, 0, 0], ["Hf", "1c", 0.5, 0.5, 0], ["Ru", "2e", 0, 0.5, 0.5]], "relaxed_in": "r²SCAN", "starting_structure": "a calculated one from the Alexandria database"}, "values": {"unscreened_plasma_energy_of_free_electrons_eV": 6.0, "least_unscreened_plasma_energy_over_polarisations_eV": 5.86, "polarisation_of_plasmon_and_onset": "none, as they are those of the mean ε", "lowest_plasmon_eV": 12.35, "interband_onset_eV": null, "reflectance_percent": {"450 nm": 40, "550 nm": 47, "633 nm": 53, "650 nm": 54}, "permittivity_at_633_nm": {"ε1": 0.18, "ε2": 19}, "dip_in_reflectance": {"wavelength_nm": 430, "reflectance_percent": 40}, "interband_ε2": {"0.5 eV": 24, "0.75 eV": 10, "1 eV": 7.9, "1.25 eV": 10, "1.5 eV": 22, "2 eV": 18, "3 eV": 12, "5 eV": 12}, "colour_CIELAB": {"L*": 75, "a*": 2, "b*": 8, "C*": 8}, "sunlight_absorbed_by_an_opaque_piece_percent": 45, "daylight_through_a_10_nm_film_percent": 28, "width_of_hyperbolic_range_eV": 0.0, "absorption_of_a_small_sphere_in_water_um2_per_um3": {"400 to 700 nm": 14, "700 to 1350 nm": 7.0}, "mean_interband_ε2_from_800_to_2500_nm": 13}, "ground_state": {"method": "r²SCAN", "program": "dft", "energy_above_hull_meV_per_atom": 60, "magnetic_order": "none"}, "notes_on_the_results": {"notes": ["The free electrons' plasma energy is 6.00 eV (5.9 across c and 6.3 along c). The mean ε₁ first rises through zero at 1.19 eV, but with an ε₂ of 10 that is too damped to count as a plasmon. The lowest zero that is sharp, or has little loss, is the plasmon at 12.35 eV.", "Up to 8 eV, the mean ε₂ of the transitions between bands has local peaks of 23 at 1.6 eV, 20 at 4.0 eV and 9.2 at 6.6 eV. It is already over 1 at 0.3 eV, the lowest energy that is looked at, so no onset is given. A clear window, in which it stays under 1 just above the plasmon, is looked for only where the plasmon lies under 5 eV.", "At 633 nm, by axis, ε is −1.4 + 19i across c and 3.3 + 19i along c. Depending on the polarisation, it reflects 54% across c and 50% along c, a contrast of 4 points.", "Between 0.5 and 5 eV, a small sphere of it in water absorbs with its most prominent peak at 1.16 eV, where its cross-section for each volume is 12 μm² per μm³ and ε is −5.1 + 8.2i for the polarisation that absorbs most. By 5 eV that cross-section has risen further, to 42. The sphere's plasmon needs ε₁ near −3.5 and a small ε₂.", "From 4.14 eV to 4.67 eV, ε₁ is negative for one polarisation and positive for another, and that is the widest of several such stretches. But to count as hyperbolic it has to be larger in size than ε₂ in both, and no such range is 0.05 eV wide. Within that stretch it comes nearest at 4.26 eV, where ε is −1.6 + 20i across c and 1.3 + 17i along c.", "The remaining notes are on the crystal's structure and ground state.", "Another structure of this formula, one from Alexandria in space group P4/mmm too but with its atoms arranged differently, lies 54 meV per atom below the crystal."]}, "run_times": {"this_property": ["r²SCAN single point with independent-particle optics (4 atoms, 784 k-points, 392-point k-mesh for the optics, 77 bands, k·p interpolation between the k-points): 82 s on 4 vCPUs (Intel Xeon)."]}}